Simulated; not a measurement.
{"formula": "KTl2WF6", "space_group": "P2_1/c", "property": "magnetic ground state among collinear orders", "method": {"name": "r²SCAN+U (U = 3 eV on W)", "program": "dft", "known_error": "On oxides and halides with a U in our tests, it told rightly whether a magnet has a net moment or is an antiferromagnet in 158 of 184, missed measured ordered moments by 0.3 μB on average, and gave an order to 10 of 11 that really have none. Its competing phases and elements may have used any of our builds. Put on one zero, their energies agreed within 0.13 meV per atom in nine of ten, but about one magnetic run in fifty ended in another state."}, "notes": ["The moments are spins alone, and a site's is that within a sphere whose radius is about 0.4 of its atom's shortest bond. That holds only a third to three quarters of a 4d or 5d ion's spin.", "A label such as F1 counts that element's sites, in the structure's order.", "The values with spin–orbit coupling rest on a further run, with no atom moved and the spins started along c. All the others leave it out.", "The gap in r²SCAN+U may be too narrow, but a U on Mo or W can also open a gap in a crystal that is really a metal.", "The magnetic orders were compared without spin–orbit coupling, which is strong on W, and can change which is lowest."], "caution": "Some of these results are doubtful; see the notes after them.", "values": {"magnetic_order": "ferromagnetic", "kind_of_order_is_decided_in_this_method": false, "net_moment_μB_per_formula_unit": 3.0, "magnetisation_T": 0.19, "site_moments_μB": {"W": 1.51, "F1": 0.03, "F2": 0.04, "F3": 0.03}, "with_spin_orbit": {"sizes_of_spin_moments_μB": {"W": 1.49}, "net_spin_moment_μB_per_formula_unit": 2.96}, "without_it_on_the_same_k_points": {"sizes_of_spin_moments_μB": {"W": 1.51}, "net_spin_moment_μB_per_formula_unit": 3.0}, "list_of_orders": [{"order": "parallel spins", "energy_meV_per_magnetic_atom": 0}, {"order": "spins opposed in none of the W–W pairs at 6.21 Å, half at 6.39 Å and all at 6.62 Å", "energy_meV_per_magnetic_atom": 0.1}, {"order": "spins opposed in none of the W–W pairs at 6.21 Å, half at 6.39 Å and none at 6.62 Å", "energy_meV_per_magnetic_atom": 0.1}, {"order": "spins opposed in all of the W–W pairs at 6.21 Å, none at 6.39 Å and none at 6.62 Å", "energy_meV_per_magnetic_atom": 0.1}]}, "structure": {"cell": {"a": 6.215, "b": 6.618, "c": 11.037, "beta": 124.84}, "sites": [["K", "2a", 0, 0, 0], ["Tl", "4e", 0.23, 0.0385, 0.7375], ["W", "2d", 0.5, 0, 0.5], ["F", "4e", 0.2045, 0.1664, 0.4888], ["F", "4e", 0.2444, 0.7587, 0.4421], ["F", "4e", 0.3485, 0.052, 0.279]], "relaxed_in": "r²SCAN+U (U = 3 eV on W)", "starting_structure": "a calculated one from the Alexandria database"}, "ground_state": {"method": "r²SCAN+U", "program": "dft", "energy_above_hull_meV_per_atom": 16}, "notes_on_the_results": {"notes": ["By their coarse meshes of k-points, the list's energies can be several meV off.", "The lowest orders that were compared lie within 1 meV per magnetic atom of each other, so in this method the crystal would order only below about 10 K, if at all, unless other pairs of spins couple more strongly.", "The lowest calculated mixture of competing phases rests on the fitted energy of W, with which that metal's compounds are usually off by 0.1 eV for each of its atoms, and seldom by over 0.3. Alloys and other metal-rich compounds of W are left out in r²SCAN+U, and one of them might lower the mixture.", "The magnetic order is undecided, since the lowest states are too close to rank with confidence. One of them has opposed spins and no net moment, and the values are for another.", "This is the lowest state found from nine collinear starts. The list's distances and energies, per W, are from rougher runs with fewer k-points, on the structure relaxed from parallel spins. An order that turns over less often, as with two layers up and two down, or unevenly, as with one spin in four, lies closer to parallel spins, at +0.1 meV per W with the full k-points, but isn't counted as the best other state. The gap depends on the order: in r²SCAN+U and on the same k-points, another state, with opposed spins and no net moment, has a gap that is 0.06 eV wider. The list leaves out further states, from +0.1 up."]}}